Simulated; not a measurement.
{"material": "amorphous Zr₀.₆Al₀.₄O₁.₁N₀.₄₇ on 4H-SiC", "family": "amorphous insulators on GaN and silicon carbide", "design": {"channel": "4H-SiC", "host": "Zr", "guest": "Al", "share": 0.4, "nitrogen": 0.3}, "what": "one periodic stack of partly crystallised Zr₀.₆Al₀.₄O₁.₁N₀.₄₇ and 4H-SiC(0001), with two interfaces", "formula": "Al16Zr24C120H24N22O51Si120", "method": "Quenched from the melt with the learned potential PET-MAD, and partly relaxed in r²SCAN with the channel's inner planes held. The barriers use this stack's line-up, HSE06 edges for the channel, and dielectric-dependent PBE0 edges for the vibrating glass. The channel is two mirrored halves, whose backs are capped with hydrogen and face each other across a gap.", "check_against_measurements": {"summary": "Barriers for holes were compared with 18 photoemission values from three groups, mostly of simple oxides on GaN. A change of insulator within one group's values was 0.63 eV off, against 1.03 eV for predicting no change, but among the metal oxides alone it was hardly better than predicting no change. Barriers for electrons failed the same check (1.6 eV off, no better than no change), and oxynitrides, the interface's own dipole and the other properties are unchecked.", "properties": {"barrier for holes": {"bar": "missed, with an error in a change of 0.63 eV, where 0.5 was allowed and predicting no change gives 1.03", "least_change_taken_as_resolved": "0.65 eV"}}, "failed": {"barrier for electrons": "an error in a change of 1.63 eV, against a bar of 0.50 and 1.60 for predicting no change"}}, "known_limit": "Against 12 measured cases on GaN and SiC, ten of this method's conduction edges were within about 0.8 eV, as often high as low. MgO's was about 3 eV too low, and that of an oxide of Al and Ti 1.5 eV too high. So a change in the barrier for electrons between insulators was no better than predicting none.", "caveats": ["By our own rule, a cell is partly crystallised if its cations' strongest Bragg peak is over half a perfect crystal's. Glassy ones have 0.15 to 0.4 of it, and some lie between.", "The hybrid's gaps of these glasses can miss those of real films by about 2 eV either way. Silica's is 9.9 eV against a measured 8.9 (Afanas'ev and Stesmans, 2000), and MgO's barriers on GaN are 2.3 eV for holes and 0.1 for electrons, against a measured 1.2 and 2.8 (Supardan and colleagues, 2019)."], "quench_ps": 13.8, "partly_crystallised": true, "strongest_bragg_peak_of_the_cations": 0.509, "barriers_ev": {"electrons": -0.14, "holes": 1.074}, "r2scan_gap_at_one_k_point_ev": 2.361, "largest_force_left_ev_angstrom": 0.112, "structure_from_learned_potential": {"lattice_angstrom": [[9.228, 5.328, 0.0], [-9.228, 5.328, 0.0], [0.0, 0.0, 43.626]], "sites_fractional": [["Si", 0.9968, 0.5018, 0.6292], ["Si", 0.1649, 0.8337, 0.6282], ["Si", 0.0003, 0.0041, 0.6265], ["Si", 0.161, 0.3324, 0.6296], ["Si", 0.3306, 0.6675, 0.6285], ["Si", 0.3289, 0.168, 0.6283], ["Si", 0.4962, 0.4973, 0.6281], ["Si", 0.6674, 0.8355, 0.6279], ["Si", 0.4992, 0.9999, 0.629], ["Si", 0.6632, 0.3384, 0.6286], ["Si", 0.8332, 0.6716, 0.628], ["Si", 0.8306, 0.1689, 0.6284], ["C", 0.164, 0.6659, 0.6143], ["C", 0.3319, 0.0013, 0.6148], ["C", 0.1659, 0.1707, 0.6133], ["C", 0.3301, 0.4999, 0.6149], ["C", 0.4987, 0.8324, 0.6142], ["C", 0.4966, 0.333, 0.6134], ["C", 0.6641, 0.6663, 0.6144], ["C", 0.8307, 0.0023, 0.6133], ["C", 0.6642, 0.17, 0.6147], ["C", 0.8325, 0.5034, 0.6147], ["C", 0.9993, 0.8345, 0.6133], ["C", 0.9978, 0.3362, 0.6145], ["Si", 0.166, 0.666, 0.5706], ["Si", 0.3331, 0.0004, 0.5709], ["Si", 0.1668, 0.1679, 0.5703], ["Si", 0.3325, 0.4997, 0.5709], ["Si", 0.4998, 0.833, 0.5706], ["Si", 0.4992, 0.333, 0.5703], ["Si", 0.6662, 0.6666, 0.5706], ["Si", 0.8326, 0.0005, 0.5703], ["Si", 0.666, 0.1673, 0.5709], ["Si", 0.8335, 0.5006, 0.5707], ["Si", 1.0, 0.8333, 0.5702], ["Si", 0.9999, 0.334, 0.5708], ["C", 0.1667, 0.5, 0.5561], ["C", 0.3333, 0.8333, 0.5561], ["C", 0.1667, 1.0, 0.5561], ["C", 0.3333, 0.3333, 0.5561], ["C", 0.5, 0.6667, 0.5561], ["C", 0.5, 0.1667, 0.5561], ["C", 0.6667, 0.5, 0.5561], ["C", 0.8333, 0.8333, 0.5561], ["C", 0.6667, 1.0, 0.5561], ["C", 0.8333, 0.3333, 0.5561], ["C", 0.0, 0.6667, 0.5561], ["C", 0.0, 0.1667, 0.5561], ["Si", 0.1667, 0.5, 0.5127], ["Si", 0.3333, 0.8333, 0.5127], ["Si", 0.1667, 1.0, 0.5127], ["Si", 0.3333, 0.3333, 0.5127], ["Si", 0.5, 0.6667, 0.5127], ["Si", 0.5, 0.1667, 0.5127], ["Si", 0.6667, 0.5, 0.5127], ["Si", 0.8333, 0.8333, 0.5127], ["Si", 0.6667, 1.0, 0.5127], ["Si", 0.8333, 0.3333, 0.5127], ["Si", 0.0, 0.6667, 0.5127], ["Si", 0.0, 0.1667, 0.5127], ["C", 0.1667, 0.6667, 0.4983], ["C", 0.3333, 0.0, 0.4983], ["C", 0.1667, 0.1667, 0.4983], ["C", 0.3333, 0.5, 0.4983], ["C", 0.5, 0.8333, 0.4983], ["C", 0.5, 0.3333, 0.4983], ["C", 0.6667, 0.6667, 0.4983], ["C", 0.8333, 0.0, 0.4983], ["C", 0.6667, 0.1667, 0.4983], ["C", 0.8333, 0.5, 0.4983], ["C", 0.0, 0.8333, 0.4983], ["C", 0.0, 0.3333, 0.4983], ["Si", 0.1667, 0.6667, 0.455], ["Si", 0.3333, 0.0, 0.455], ["Si", 0.1667, 0.1667, 0.455], ["Si", 0.3333, 0.5, 0.455], ["Si", 0.5, 0.8333, 0.455], ["Si", 0.5, 0.3333, 0.455], ["Si", 0.6667, 0.6667, 0.455], ["Si", 0.8333, 0.0, 0.455], ["Si", 0.6667, 0.1667, 0.455], ["Si", 0.8333, 0.5, 0.455], ["Si", 0.0, 0.8333, 0.455], ["Si", 0.0, 0.3333, 0.455], ["C", 1.0, 0.5, 0.4407], ["C", 0.1667, 0.8333, 0.4407], ["C", 0.0, 0.0, 0.4407], ["C", 0.1667, 0.3333, 0.4407], ["C", 0.3333, 0.6667, 0.4407], ["C", 0.3333, 0.1667, 0.4407], ["C", 0.5, 0.5, 0.4407], ["C", 0.6667, 0.8333, 0.4407], ["C", 0.5, 1.0, 0.4407], ["C", 0.6667, 0.3333, 0.4407], ["C", 0.8333, 0.6667, 0.4407], ["C", 0.8333, 0.1667, 0.4407], ["Si", 1.0, 0.5, 0.3973], ["Si", 0.1667, 0.8333, 0.3973], ["Si", 0.0, 0.0, 0.3973], ["Si", 0.1667, 0.3333, 0.3973], ["Si", 0.3333, 0.6667, 0.3973], ["Si", 0.3333, 0.1667, 0.3973], ["Si", 0.5, 0.5, 0.3973], ["Si", 0.6667, 0.8333, 0.3973], ["Si", 0.5, 1.0, 0.3973], ["Si", 0.6667, 0.3333, 0.3973], ["Si", 0.8333, 0.6667, 0.3973], ["Si", 0.8333, 0.1667, 0.3973], ["C", 0.1667, 0.6667, 0.3829], ["C", 0.3333, 0.0, 0.3829], ["C", 0.1667, 0.1667, 0.3829], ["C", 0.3333, 0.5, 0.3829], ["C", 0.5, 0.8333, 0.3829], ["C", 0.5, 0.3333, 0.3829], ["C", 0.6667, 0.6667, 0.3829], ["C", 0.8333, 0.0, 0.3829], ["C", 0.6667, 0.1667, 0.3829], ["C", 0.8333, 0.5, 0.3829], ["C", 0.0, 0.8333, 0.3829], ["C", 0.0, 0.3333, 0.3829], ["H", 0.1667, 0.6667, 0.3583], ["H", 0.3333, 0.0, 0.3583], ["H", 0.1667, 0.1667, 0.3583], ["H", 0.3333, 0.5, 0.3583], ["H", 0.5, 0.8333, 0.3583], ["H", 0.5, 0.3333, 0.3583], ["H", 0.6667, 0.6667, 0.3583], ["H", 0.8333, 0.0, 0.3583], ["H", 0.6667, 0.1667, 0.3583], ["H", 0.8333, 0.5, 0.3583], ["H", 0.0, 0.8333, 0.3583], ["H", 0.0, 0.3333, 0.3583], ["Si", 0.005, 0.5032, 0.9997], ["Si", 0.1707, 0.8346, 0.9994], ["Si", 0.0049, 0.0061, 0.9972], ["Si", 0.1726, 0.3361, 0.999], ["Si", 0.3358, 0.667, 0.9993], ["Si", 0.3354, 0.1658, 0.9995], ["Si", 0.5051, 0.5052, 0.9988], ["Si", 0.6697, 0.8326, 1.0], ["Si", 0.5053, 0.0013, 0.0007], ["Si", 0.6693, 0.3353, 0.9992], ["Si", 0.8389, 0.6668, 0.9989], ["Si", 0.8399, 0.1745, 0.0007], ["C", 0.1698, 0.6691, 0.0146], ["C", 0.3371, 0.0013, 0.0143], ["C", 0.1698, 0.1678, 0.0137], ["C", 0.3386, 0.5015, 0.0142], ["C", 0.5043, 0.834, 0.0141], ["C", 0.5016, 0.3353, 0.0128], ["C", 0.6719, 0.6678, 0.0139], ["C", 0.8363, 0.0029, 0.0129], ["C", 0.6706, 0.1697, 0.0142], ["C", 0.8366, 0.5013, 0.0143], ["C", 0.0028, 0.8371, 0.013], ["C", 0.0062, 0.3374, 0.0145], ["Si", 0.1669, 0.667, 0.0575], ["Si", 0.3335, 1.0, 0.0576], ["Si", 0.167, 0.1666, 0.0572], ["Si", 0.3342, 0.5, 0.0573], ["Si", 0.5006, 0.8332, 0.0575], ["Si", 0.4999, 0.3339, 0.0571], ["Si", 0.6674, 0.6666, 0.0575], ["Si", 0.8341, 0.0004, 0.0572], ["Si", 0.6675, 0.1675, 0.0577], ["Si", 0.8341, 0.5005, 0.0575], ["Si", 0.0004, 0.8341, 0.0569], ["Si", 0.0014, 0.3344, 0.0577], ["C", 0.1667, 0.5, 0.072], ["C", 0.3333, 0.8333, 0.072], ["C", 0.1667, 1.0, 0.072], ["C", 0.3333, 0.3333, 0.072], ["C", 0.5, 0.6667, 0.072], ["C", 0.5, 0.1667, 0.072], ["C", 0.6667, 0.5, 0.072], ["C", 0.8333, 0.8333, 0.072], ["C", 0.6667, 1.0, 0.072], ["C", 0.8333, 0.3333, 0.072], ["C", 0.0, 0.6667, 0.072], ["C", 0.0, 0.1667, 0.072], ["Si", 0.1667, 0.5, 0.1154], ["Si", 0.3333, 0.8333, 0.1154], ["Si", 0.1667, 1.0, 0.1154], ["Si", 0.3333, 0.3333, 0.1154], ["Si", 0.5, 0.6667, 0.1154], ["Si", 0.5, 0.1667, 0.1154], ["Si", 0.6667, 0.5, 0.1154], ["Si", 0.8333, 0.8333, 0.1154], ["Si", 0.6667, 1.0, 0.1154], ["Si", 0.8333, 0.3333, 0.1154], ["Si", 0.0, 0.6667, 0.1154], ["Si", 0.0, 0.1667, 0.1154], ["C", 0.1667, 0.6667, 0.1299], ["C", 0.3333, 0.0, 0.1299], ["C", 0.1667, 0.1667, 0.1299], ["C", 0.3333, 0.5, 0.1299], ["C", 0.5, 0.8333, 0.1299], ["C", 0.5, 0.3333, 0.1299], ["C", 0.6667, 0.6667, 0.1299], ["C", 0.8333, 0.0, 0.1299], ["C", 0.6667, 0.1667, 0.1299], ["C", 0.8333, 0.5, 0.1299], ["C", 0.0, 0.8333, 0.1299], ["C", 0.0, 0.3333, 0.1299], ["Si", 0.1667, 0.6667, 0.1732], ["Si", 0.3333, 0.0, 0.1732], ["Si", 0.1667, 0.1667, 0.1732], ["Si", 0.3333, 0.5, 0.1732], ["Si", 0.5, 0.8333, 0.1732], ["Si", 0.5, 0.3333, 0.1732], ["Si", 0.6667, 0.6667, 0.1732], ["Si", 0.8333, 0.0, 0.1732], ["Si", 0.6667, 0.1667, 0.1732], ["Si", 0.8333, 0.5, 0.1732], ["Si", 0.0, 0.8333, 0.1732], ["Si", 0.0, 0.3333, 0.1732], ["C", 1.0, 0.5, 0.1875], ["C", 0.1667, 0.8333, 0.1875], ["C", 0.0, 0.0, 0.1875], ["C", 0.1667, 0.3333, 0.1875], ["C", 0.3333, 0.6667, 0.1875], ["C", 0.3333, 0.1667, 0.1875], ["C", 0.5, 0.5, 0.1875], ["C", 0.6667, 0.8333, 0.1875], ["C", 0.5, 1.0, 0.1875], ["C", 0.6667, 0.3333, 0.1875], ["C", 0.8333, 0.6667, 0.1875], ["C", 0.8333, 0.1667, 0.1875], ["Si", 1.0, 0.5, 0.2309], ["Si", 0.1667, 0.8333, 0.2309], ["Si", 0.0, 0.0, 0.2309], ["Si", 0.1667, 0.3333, 0.2309], ["Si", 0.3333, 0.6667, 0.2309], ["Si", 0.3333, 0.1667, 0.2309], ["Si", 0.5, 0.5, 0.2309], ["Si", 0.6667, 0.8333, 0.2309], ["Si", 0.5, 1.0, 0.2309], ["Si", 0.6667, 0.3333, 0.2309], ["Si", 0.8333, 0.6667, 0.2309], ["Si", 0.8333, 0.1667, 0.2309], ["C", 0.1667, 0.6667, 0.2453], ["C", 0.3333, 0.0, 0.2453], ["C", 0.1667, 0.1667, 0.2453], ["C", 0.3333, 0.5, 0.2453], ["C", 0.5, 0.8333, 0.2453], ["C", 0.5, 0.3333, 0.2453], ["C", 0.6667, 0.6667, 0.2453], ["C", 0.8333, 0.0, 0.2453], ["C", 0.6667, 0.1667, 0.2453], ["C", 0.8333, 0.5, 0.2453], ["C", 0.0, 0.8333, 0.2453], ["C", 0.0, 0.3333, 0.2453], ["H", 0.1667, 0.6667, 0.2698], ["H", 0.3333, 0.0, 0.2698], ["H", 0.1667, 0.1667, 0.2698], ["H", 0.3333, 0.5, 0.2698], ["H", 0.5, 0.8333, 0.2698], ["H", 0.5, 0.3333, 0.2698], ["H", 0.6667, 0.6667, 0.2698], ["H", 0.8333, 0.0, 0.2698], ["H", 0.6667, 0.1667, 0.2698], ["H", 0.8333, 0.5, 0.2698], ["H", 0.0, 0.8333, 0.2698], ["H", 0.0, 0.3333, 0.2698], ["O", 0.8346, 0.1811, 0.6657], ["N", 0.8478, 0.7143, 0.8464], ["O", 0.4842, 0.6463, 0.8948], ["O", 0.3256, 0.6653, 0.667], ["O", 0.02, 0.7057, 0.901], ["N", 0.5563, 0.3792, 0.7923], ["Zr", 0.8072, 0.5163, 0.7006], ["Al", 0.8302, 0.4785, 0.944], ["N", 0.8141, 0.3564, 0.7241], ["Zr", 0.1564, 0.3533, 0.7607], ["O", 0.6198, 0.4506, 0.7212], ["N", 0.8376, 0.6568, 0.9582], ["Al", 0.0254, 0.3517, 0.9402], ["O", 0.5011, 0.1831, 0.7094], ["N", 0.3294, 0.6575, 0.9611], ["N", 0.4864, 0.6848, 0.7225], ["O", 0.0941, 0.936, 0.7817], ["Al", 0.6863, 0.6668, 0.9398], ["O", 0.6734, 0.5565, 0.9043], ["Zr", 0.3713, 0.8976, 0.8212], ["Zr", 0.8723, 0.5463, 0.8691], ["O", 0.8909, 0.516, 0.8131], ["O", 0.4855, 0.4807, 0.6662], ["Al", 0.1965, 0.1832, 0.9384], ["Zr", 0.7103, 0.2018, 0.8804], ["Zr", 0.3982, 0.7383, 0.7631], ["O", 0.1555, 0.5054, 0.9135], ["Zr", 0.6101, 0.2861, 0.7508], ["O", 0.6835, 0.8378, 0.6664], ["N", 0.1726, 0.8318, 0.9595], ["Al", 0.852, 0.0196, 0.7433], ["N", 0.0109, 0.0192, 0.9566], ["O", 0.8405, 0.735, 0.7807], ["O", 0.6923, 0.2249, 0.7929], ["O", 0.4116, 0.102, 0.7599], ["O", 0.327, 0.1814, 0.6661], ["N", 0.9013, 0.9019, 0.7232], ["O", 0.5369, 0.5889, 0.8387], ["O", 0.2286, 0.9096, 0.8572], ["Zr", 0.132, 0.1179, 0.6992], ["Zr", 0.5032, 0.3529, 0.891], ["Al", 0.4818, 0.3209, 0.6896], ["N", 0.1741, 0.3308, 0.9595], ["O", 0.6751, 0.3434, 0.962], ["N", 0.7684, 0.915, 0.8419], ["Zr", 0.3724, 0.0022, 0.9327], ["O", 0.6787, 0.0259, 0.9038], ["Al", 0.5538, 0.2334, 0.8229], ["O", 0.0792, 0.0799, 0.8504], ["N", 0.8807, 0.2497, 0.8458], ["O", 0.8236, 0.3968, 0.9067], ["O", 0.5065, 0.9845, 0.6655], ["N", 0.3065, 0.3172, 0.9067], ["Al", 0.9884, 0.8296, 0.7487], ["Zr", 0.3703, 0.3845, 0.8142], ["O", 0.8074, 0.8312, 0.9126], ["Zr", 0.0657, 0.2613, 0.8665], ["Zr", 0.1525, 0.5564, 0.815], ["O", 0.6573, 0.3668, 0.6657], ["Al", 0.3609, 0.0201, 0.724], ["O", 0.3193, 0.3227, 0.7145], ["O", 0.1645, 0.8181, 0.6654], ["O", 0.8663, 0.024, 0.7842], ["N", 0.0229, 0.3801, 0.7866], ["O", 0.3248, 0.5327, 0.7842], ["O", 0.9919, 0.686, 0.7242], ["Al", 0.849, 0.8507, 0.6837], ["O", 0.3276, 0.1535, 0.961], ["Zr", 0.7131, 0.0304, 0.814], ["O", 0.009, 0.1945, 0.7273], ["Zr", 0.1706, 0.7034, 0.7002], ["O", 0.5041, 0.1688, 0.9024], ["N", 0.2333, 0.4355, 0.8445], ["O", 0.5086, 0.007, 0.9632], ["Zr", 0.6998, 0.7456, 0.8707], ["O", 0.8328, 0.6853, 0.6666], ["Al", 0.8646, 0.3402, 0.8095], ["N", 0.3548, 0.8464, 0.7226], ["O", 0.7022, 0.0206, 0.7273], ["O", 0.1512, 0.3316, 0.6677], ["O", 0.6806, 0.8255, 0.9614], ["N", 0.531, 0.8869, 0.7933], ["Zr", 0.7341, 0.5685, 0.8091], ["N", 0.2372, 0.7412, 0.7905], ["Zr", 0.3522, 0.5169, 0.6971], ["Zr", 0.8094, 0.0145, 0.934], ["O", 0.375, 0.2518, 0.8519], ["O", 0.9711, 0.2101, 0.9096], ["O", 0.5746, 0.0791, 0.8431], ["O", 0.9864, 0.5035, 0.6688], ["O", 0.3708, 0.0868, 0.8137], ["Zr", 0.9338, 0.911, 0.8173], ["N", 0.2278, 0.2382, 0.7845], ["O", 0.8546, 0.1887, 0.9623], ["O", 0.3397, 0.7338, 0.852], ["O", 0.19, 0.0268, 0.9087], ["N", 0.6692, 0.3703, 0.8536], ["Zr", 0.0144, 0.8426, 0.9338], ["O", 0.2981, 0.8083, 0.9112], ["N", 0.0005, 0.0025, 0.6647], ["O", 0.0712, 0.5896, 0.8563], ["N", 0.0027, 0.5005, 0.9595], ["Al", 0.181, 0.6637, 0.9411], ["Zr", 0.9488, 0.3184, 0.6989], ["Al", 0.2679, 0.0916, 0.7822], ["O", 0.1609, 0.4997, 0.7184], ["Al", 0.1918, 0.7493, 0.8777], ["O", 0.1835, 0.9863, 0.722], ["Zr", 0.5523, 0.8808, 0.6994], ["Al", 0.2301, 0.0723, 0.8675], ["O", 0.5204, 0.5298, 0.9599], ["Zr", 0.3402, 0.5131, 0.9312], ["Al", 0.3881, 0.6009, 0.8599]]}, "structure_after_r2scan": {"lattice_angstrom": [[9.228, 5.328, 0.0], [-9.228, 5.328, 0.0], [0.0, 0.0, 43.626]], "sites_fractional": [["Si", 0.9948, 0.4981, 0.6293], ["Si", 0.1635, 0.8306, 0.6286], ["Si", 0.9982, 0.0004, 0.6269], ["Si", 0.1596, 0.3293, 0.6295], ["Si", 0.3294, 0.6649, 0.6285], ["Si", 0.3278, 0.1652, 0.628], ["Si", 0.4955, 0.4949, 0.6281], ["Si", 0.666, 0.8329, 0.6279], ["Si", 0.4978, 0.997, 0.6294], ["Si", 0.6611, 0.3346, 0.6286], ["Si", 0.8314, 0.6681, 0.6281], ["Si", 0.8291, 0.1659, 0.6284], ["C", 0.1626, 0.6633, 0.6144], ["C", 0.3307, 0.9986, 0.615], ["C", 0.1642, 0.1674, 0.6133], ["C", 0.3292, 0.4976, 0.615], ["C", 0.4977, 0.8304, 0.6143], ["C", 0.4955, 0.3307, 0.6133], ["C", 0.663, 0.6641, 0.6144], ["C", 0.8296, 0.9998, 0.6134], ["C", 0.6627, 0.1672, 0.6148], ["C", 0.8308, 0.5002, 0.6148], ["C", 0.9981, 0.8317, 0.6135], ["C", 0.9964, 0.3334, 0.6145], ["Si", 0.1656, 0.6655, 0.5708], ["Si", 0.3329, 0.9998, 0.571], ["Si", 0.1664, 0.1672, 0.5704], ["Si", 0.3324, 0.4993, 0.571], ["Si", 0.4997, 0.8327, 0.5707], ["Si", 0.499, 0.3325, 0.5703], ["Si", 0.6659, 0.6661, 0.5706], ["Si", 0.8324, 0.0001, 0.5704], ["Si", 0.6657, 0.1667, 0.571], ["Si", 0.8332, 0.5001, 0.5708], ["Si", 0.9999, 0.8328, 0.5704], ["Si", 0.9996, 0.3336, 0.5708], ["C", 0.1667, 0.5, 0.5561], ["C", 0.3333, 0.8333, 0.5561], ["C", 0.1667, 1.0, 0.5561], ["C", 0.3333, 0.3333, 0.5561], ["C", 0.5, 0.6667, 0.5561], ["C", 0.5, 0.1667, 0.5561], ["C", 0.6667, 0.5, 0.5561], ["C", 0.8333, 0.8333, 0.5561], ["C", 0.6667, 1.0, 0.5561], ["C", 0.8333, 0.3333, 0.5561], ["C", 0.0, 0.6667, 0.5561], ["C", 0.0, 0.1667, 0.5561], ["Si", 0.1667, 0.5, 0.5127], ["Si", 0.3333, 0.8333, 0.5127], ["Si", 0.1667, 1.0, 0.5127], ["Si", 0.3333, 0.3333, 0.5127], ["Si", 0.5, 0.6667, 0.5127], ["Si", 0.5, 0.1667, 0.5127], ["Si", 0.6667, 0.5, 0.5127], ["Si", 0.8333, 0.8333, 0.5127], ["Si", 0.6667, 1.0, 0.5127], ["Si", 0.8333, 0.3333, 0.5127], ["Si", 0.0, 0.6667, 0.5127], ["Si", 0.0, 0.1667, 0.5127], ["C", 0.1667, 0.6667, 0.4983], ["C", 0.3333, 0.0, 0.4983], ["C", 0.1667, 0.1667, 0.4983], ["C", 0.3333, 0.5, 0.4983], ["C", 0.5, 0.8333, 0.4983], ["C", 0.5, 0.3333, 0.4983], ["C", 0.6667, 0.6667, 0.4983], ["C", 0.8333, 0.0, 0.4983], ["C", 0.6667, 0.1667, 0.4983], ["C", 0.8333, 0.5, 0.4983], ["C", 0.0, 0.8333, 0.4983], ["C", 0.0, 0.3333, 0.4983], ["Si", 0.1667, 0.6667, 0.455], ["Si", 0.3333, 0.0, 0.455], ["Si", 0.1667, 0.1667, 0.455], ["Si", 0.3333, 0.5, 0.455], ["Si", 0.5, 0.8333, 0.455], ["Si", 0.5, 0.3333, 0.455], ["Si", 0.6667, 0.6667, 0.455], ["Si", 0.8333, 0.0, 0.455], ["Si", 0.6667, 0.1667, 0.455], ["Si", 0.8333, 0.5, 0.455], ["Si", 0.0, 0.8333, 0.455], ["Si", 0.0, 0.3333, 0.455], ["C", 1.0, 0.5, 0.4407], ["C", 0.1667, 0.8333, 0.4407], ["C", 0.0, 0.0, 0.4407], ["C", 0.1667, 0.3333, 0.4407], ["C", 0.3333, 0.6667, 0.4407], ["C", 0.3333, 0.1667, 0.4407], ["C", 0.5, 0.5, 0.4407], ["C", 0.6667, 0.8333, 0.4407], ["C", 0.5, 1.0, 0.4407], ["C", 0.6667, 0.3333, 0.4407], ["C", 0.8333, 0.6667, 0.4407], ["C", 0.8333, 0.1667, 0.4407], ["Si", 1.0, 0.5, 0.3973], ["Si", 0.1667, 0.8333, 0.3973], ["Si", 0.0, 0.0, 0.3973], ["Si", 0.1667, 0.3333, 0.3973], ["Si", 0.3333, 0.6667, 0.3973], ["Si", 0.3333, 0.1667, 0.3973], ["Si", 0.5, 0.5, 0.3973], ["Si", 0.6667, 0.8333, 0.3973], ["Si", 0.5, 1.0, 0.3973], ["Si", 0.6667, 0.3333, 0.3973], ["Si", 0.8333, 0.6667, 0.3973], ["Si", 0.8333, 0.1667, 0.3973], ["C", 0.1667, 0.6667, 0.3829], ["C", 0.3333, 0.0, 0.3829], ["C", 0.1667, 0.1667, 0.3829], ["C", 0.3333, 0.5, 0.3829], ["C", 0.5, 0.8333, 0.3829], ["C", 0.5, 0.3333, 0.3829], ["C", 0.6667, 0.6667, 0.3829], ["C", 0.8333, 0.0, 0.3829], ["C", 0.6667, 0.1667, 0.3829], ["C", 0.8333, 0.5, 0.3829], ["C", 0.0, 0.8333, 0.3829], ["C", 0.0, 0.3333, 0.3829], ["H", 0.1667, 0.6667, 0.3583], ["H", 0.3333, 0.0, 0.3583], ["H", 0.1667, 0.1667, 0.3583], ["H", 0.3333, 0.5, 0.3583], ["H", 0.5, 0.8333, 0.3583], ["H", 0.5, 0.3333, 0.3583], ["H", 0.6667, 0.6667, 0.3583], ["H", 0.8333, 0.0, 0.3583], ["H", 0.6667, 0.1667, 0.3583], ["H", 0.8333, 0.5, 0.3583], ["H", 0.0, 0.8333, 0.3583], ["H", 0.0, 0.3333, 0.3583], ["Si", 0.0034, 0.5003, 0.9997], ["Si", 0.1698, 0.8334, 0.9996], ["Si", 0.0042, 0.0046, 0.9973], ["Si", 0.1709, 0.3345, 0.9991], ["Si", 0.3349, 0.6666, 0.9997], ["Si", 0.3348, 0.1643, 0.9998], ["Si", 0.5052, 0.5052, 0.9994], ["Si", 0.6694, 0.8322, 0.0002], ["Si", 0.5042, 0.0003, 0.0007], ["Si", 0.668, 0.3338, 0.9997], ["Si", 0.8377, 0.6649, 0.9991], ["Si", 0.8385, 0.1722, 0.0004], ["C", 0.1681, 0.6674, 0.0147], ["C", 0.3366, 0.0002, 0.0144], ["C", 0.1694, 0.1669, 0.0138], ["C", 0.3376, 0.5005, 0.0142], ["C", 0.5039, 0.8336, 0.0142], ["C", 0.5008, 0.3344, 0.013], ["C", 0.6718, 0.6676, 0.0142], ["C", 0.836, 0.002, 0.0131], ["C", 0.6699, 0.1684, 0.0142], ["C", 0.8358, 0.4997, 0.0145], ["C", 0.0021, 0.8358, 0.013], ["C", 0.0046, 0.3352, 0.0146], ["Si", 0.1665, 0.6666, 0.0576], ["Si", 0.3334, 0.9997, 0.0577], ["Si", 0.1668, 0.1664, 0.0572], ["Si", 0.334, 0.4997, 0.0574], ["Si", 0.5006, 0.8331, 0.0575], ["Si", 0.4996, 0.3336, 0.0572], ["Si", 0.6675, 0.6666, 0.0576], ["Si", 0.834, 0.0003, 0.0572], ["Si", 0.6674, 0.1671, 0.0576], ["Si", 0.834, 0.5002, 0.0575], ["Si", 0.0002, 0.8338, 0.057], ["Si", 0.001, 0.3339, 0.0576], ["C", 0.1667, 0.5, 0.072], ["C", 0.3333, 0.8333, 0.072], ["C", 0.1667, 1.0, 0.072], ["C", 0.3333, 0.3333, 0.072], ["C", 0.5, 0.6667, 0.072], ["C", 0.5, 0.1667, 0.072], ["C", 0.6667, 0.5, 0.072], ["C", 0.8333, 0.8333, 0.072], ["C", 0.6667, 1.0, 0.072], ["C", 0.8333, 0.3333, 0.072], ["C", 0.0, 0.6667, 0.072], ["C", 0.0, 0.1667, 0.072], ["Si", 0.1667, 0.5, 0.1154], ["Si", 0.3333, 0.8333, 0.1154], ["Si", 0.1667, 1.0, 0.1154], ["Si", 0.3333, 0.3333, 0.1154], ["Si", 0.5, 0.6667, 0.1154], ["Si", 0.5, 0.1667, 0.1154], ["Si", 0.6667, 0.5, 0.1154], ["Si", 0.8333, 0.8333, 0.1154], ["Si", 0.6667, 1.0, 0.1154], ["Si", 0.8333, 0.3333, 0.1154], ["Si", 0.0, 0.6667, 0.1154], ["Si", 0.0, 0.1667, 0.1154], ["C", 0.1667, 0.6667, 0.1299], ["C", 0.3333, 0.0, 0.1299], ["C", 0.1667, 0.1667, 0.1299], ["C", 0.3333, 0.5, 0.1299], ["C", 0.5, 0.8333, 0.1299], ["C", 0.5, 0.3333, 0.1299], ["C", 0.6667, 0.6667, 0.1299], ["C", 0.8333, 0.0, 0.1299], ["C", 0.6667, 0.1667, 0.1299], ["C", 0.8333, 0.5, 0.1299], ["C", 0.0, 0.8333, 0.1299], ["C", 0.0, 0.3333, 0.1299], ["Si", 0.1667, 0.6667, 0.1732], ["Si", 0.3333, 0.0, 0.1732], ["Si", 0.1667, 0.1667, 0.1732], ["Si", 0.3333, 0.5, 0.1732], ["Si", 0.5, 0.8333, 0.1732], ["Si", 0.5, 0.3333, 0.1732], ["Si", 0.6667, 0.6667, 0.1732], ["Si", 0.8333, 0.0, 0.1732], ["Si", 0.6667, 0.1667, 0.1732], ["Si", 0.8333, 0.5, 0.1732], ["Si", 0.0, 0.8333, 0.1732], ["Si", 0.0, 0.3333, 0.1732], ["C", 1.0, 0.5, 0.1875], ["C", 0.1667, 0.8333, 0.1875], ["C", 0.0, 0.0, 0.1875], ["C", 0.1667, 0.3333, 0.1875], ["C", 0.3333, 0.6667, 0.1875], ["C", 0.3333, 0.1667, 0.1875], ["C", 0.5, 0.5, 0.1875], ["C", 0.6667, 0.8333, 0.1875], ["C", 0.5, 1.0, 0.1875], ["C", 0.6667, 0.3333, 0.1875], ["C", 0.8333, 0.6667, 0.1875], ["C", 0.8333, 0.1667, 0.1875], ["Si", 1.0, 0.5, 0.2309], ["Si", 0.1667, 0.8333, 0.2309], ["Si", 0.0, 0.0, 0.2309], ["Si", 0.1667, 0.3333, 0.2309], ["Si", 0.3333, 0.6667, 0.2309], ["Si", 0.3333, 0.1667, 0.2309], ["Si", 0.5, 0.5, 0.2309], ["Si", 0.6667, 0.8333, 0.2309], ["Si", 0.5, 1.0, 0.2309], ["Si", 0.6667, 0.3333, 0.2309], ["Si", 0.8333, 0.6667, 0.2309], ["Si", 0.8333, 0.1667, 0.2309], ["C", 0.1667, 0.6667, 0.2453], ["C", 0.3333, 0.0, 0.2453], ["C", 0.1667, 0.1667, 0.2453], ["C", 0.3333, 0.5, 0.2453], ["C", 0.5, 0.8333, 0.2453], ["C", 0.5, 0.3333, 0.2453], ["C", 0.6667, 0.6667, 0.2453], ["C", 0.8333, 0.0, 0.2453], ["C", 0.6667, 0.1667, 0.2453], ["C", 0.8333, 0.5, 0.2453], ["C", 0.0, 0.8333, 0.2453], ["C", 0.0, 0.3333, 0.2453], ["H", 0.1667, 0.6667, 0.2698], ["H", 0.3333, 0.0, 0.2698], ["H", 0.1667, 0.1667, 0.2698], ["H", 0.3333, 0.5, 0.2698], ["H", 0.5, 0.8333, 0.2698], ["H", 0.5, 0.3333, 0.2698], ["H", 0.6667, 0.6667, 0.2698], ["H", 0.8333, 0.0, 0.2698], ["H", 0.6667, 0.1667, 0.2698], ["H", 0.8333, 0.5, 0.2698], ["H", 0.0, 0.8333, 0.2698], ["H", 0.0, 0.3333, 0.2698], ["O", 0.8322, 0.1752, 0.6658], ["N", 0.836, 0.6946, 0.8457], ["O", 0.4774, 0.6375, 0.8957], ["O", 0.3245, 0.6611, 0.6669], ["O", 0.0176, 0.6886, 0.9039], ["N", 0.5502, 0.3611, 0.7928], ["Zr", 0.8024, 0.5087, 0.7005], ["Al", 0.8275, 0.4733, 0.9444], ["N", 0.8112, 0.3497, 0.7242], ["Zr", 0.1582, 0.3392, 0.7601], ["O", 0.6159, 0.4412, 0.7214], ["N", 0.8366, 0.6534, 0.9586], ["Al", 0.025, 0.3499, 0.9386], ["O", 0.4931, 0.175, 0.7096], ["N", 0.3265, 0.6576, 0.9616], ["N", 0.4815, 0.6773, 0.7226], ["O", 0.0861, 0.919, 0.7809], ["Al", 0.6868, 0.6644, 0.9399], ["O", 0.6766, 0.548, 0.9038], ["Zr", 0.3597, 0.8779, 0.822], ["Zr", 0.8572, 0.5366, 0.8729], ["O", 0.896, 0.4969, 0.8066], ["O", 0.4851, 0.477, 0.6662], ["Al", 0.1952, 0.1809, 0.9392], ["Zr", 0.7014, 0.1887, 0.8792], ["Zr", 0.3883, 0.7218, 0.7634], ["O", 0.1586, 0.5089, 0.9135], ["Zr", 0.6046, 0.2723, 0.75], ["O", 0.6801, 0.8329, 0.6665], ["N", 0.1701, 0.8294, 0.9596], ["Al", 0.8453, 0.0064, 0.7428], ["N", 0.0106, 0.0156, 0.9567], ["O", 0.8327, 0.7158, 0.7811], ["O", 0.6826, 0.2026, 0.7916], ["O", 0.4068, 0.0853, 0.7604], ["O", 0.3253, 0.1787, 0.6658], ["N", 0.8856, 0.8807, 0.7239], ["O", 0.5171, 0.5649, 0.8419], ["O", 0.2146, 0.8853, 0.8573], ["Zr", 0.1334, 0.1142, 0.6981], ["Zr", 0.4949, 0.3437, 0.8904], ["Al", 0.48, 0.3159, 0.6894], ["N", 0.1697, 0.3277, 0.9597], ["O", 0.6728, 0.3411, 0.9626], ["N", 0.7607, 0.8986, 0.8418], ["Zr", 0.3699, 0.9977, 0.9324], ["O", 0.6789, 0.0194, 0.9032], ["Al", 0.5479, 0.214, 0.8216], ["O", 0.0693, 0.0539, 0.8483], ["N", 0.8652, 0.2247, 0.8436], ["O", 0.8164, 0.3804, 0.9076], ["O", 0.5032, 0.9811, 0.666], ["N", 0.3192, 0.3201, 0.9104], ["Al", 0.9724, 0.8094, 0.7493], ["Zr", 0.3649, 0.3701, 0.8143], ["O", 0.8017, 0.8224, 0.9121], ["Zr", 0.0447, 0.2311, 0.8627], ["Zr", 0.1335, 0.5374, 0.8152], ["O", 0.6524, 0.3588, 0.6659], ["Al", 0.3543, 0.0102, 0.7238], ["O", 0.3187, 0.3188, 0.7144], ["O", 0.1616, 0.8142, 0.6659], ["O", 0.8547, 0.004, 0.7837], ["N", 0.0214, 0.3554, 0.7868], ["O", 0.3225, 0.517, 0.7843], ["O", 0.9882, 0.6763, 0.7245], ["Al", 0.8442, 0.8422, 0.6839], ["O", 0.3239, 0.1472, 0.9615], ["Zr", 0.7037, 0.0098, 0.8135], ["O", 0.0044, 0.1811, 0.727], ["Zr", 0.1657, 0.6944, 0.7], ["O", 0.5008, 0.1605, 0.9015], ["N", 0.2151, 0.4122, 0.8449], ["O", 0.5049, 0.0035, 0.9631], ["Zr", 0.6859, 0.7291, 0.8703], ["O", 0.8297, 0.6786, 0.6666], ["Al", 0.8572, 0.3161, 0.8066], ["N", 0.348, 0.836, 0.7228], ["O", 0.6973, 0.0131, 0.7274], ["O", 0.149, 0.3255, 0.6675], ["O", 0.6824, 0.8255, 0.9617], ["N", 0.5179, 0.8646, 0.7943], ["Zr", 0.7378, 0.542, 0.809], ["N", 0.2271, 0.7236, 0.7911], ["Zr", 0.3496, 0.5113, 0.6965], ["Zr", 0.8102, 0.0106, 0.9335], ["O", 0.3616, 0.2363, 0.853], ["O", 0.9759, 0.2059, 0.9081], ["O", 0.5638, 0.0618, 0.8428], ["O", 0.9832, 0.496, 0.6689], ["O", 0.3584, 0.0687, 0.8146], ["Zr", 0.9218, 0.8868, 0.8163], ["N", 0.2241, 0.2229, 0.7847], ["O", 0.8526, 0.1824, 0.962], ["O", 0.3208, 0.7079, 0.8527], ["O", 0.1849, 0.0222, 0.9074], ["N", 0.6732, 0.3603, 0.8515], ["Zr", 0.0136, 0.8403, 0.9337], ["O", 0.2954, 0.8049, 0.9109], ["N", 0.9959, 0.9958, 0.6652], ["O", 0.049, 0.5729, 0.8561], ["N", 0.0006, 0.4957, 0.9596], ["Al", 0.1772, 0.662, 0.9412], ["Zr", 0.9463, 0.3091, 0.699], ["Al", 0.2602, 0.0732, 0.782], ["O", 0.1573, 0.491, 0.7182], ["Al", 0.1814, 0.7266, 0.8784], ["O", 0.1813, 0.9856, 0.7214], ["Zr", 0.5477, 0.8738, 0.6995], ["Al", 0.2218, 0.0511, 0.8654], ["O", 0.5217, 0.5323, 0.9607], ["Zr", 0.3408, 0.5138, 0.9329], ["Al", 0.3683, 0.5747, 0.8621]]}, "definitions": "The barrier for holes is the channel's valence edge less the insulator's, and that for electrons is the insulator's conduction edge less the channel's. By our own rule, the glass's valence edge passes over one filled level for every 20 anions, which in oxides usually puts it 0.2 to 0.7 eV under the highest, and with nitrogen can put it further. Its conduction edge passes over up to as many empty levels that are spread over fewer than ten atoms.", "run_times": ["r²SCAN and HSE06 on the channel's crystal (8 atoms): 8 s on 16 vCPUs (Intel Xeon).", "melt, quench and vibrations of the glass with PET-MAD, 6 runs (110 atoms): 2,442 to 2,514 s each on 4 vCPUs (AMD EPYC).", "r²SCAN relaxation of the glass in the DFT code, 6 runs (110 atoms): 165 to 437 s each on 16 vCPUs (AMD EPYC).", "levels of the glass in the DFT code, once with HSE06 and twice with dielectric-dependent PBE0, 6 runs (110 atoms): 210 to 384 s each on 16 vCPUs (AMD EPYC, Intel Xeon).", "melt and quench of the insulator on the channel with PET-MAD, 10 runs (281 atoms): 1,113 to 1,869 s each on 16 vCPUs (AMD EPYC).", "r²SCAN relaxation of the stack in the DFT code, 10 runs (377 atoms): 162 to 458 s each on 16 vCPUs (Intel Xeon)."]}